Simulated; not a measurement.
{"formula": "MgZn3Se4", "space_group": "I-42m", "property": "point defect", "of": {"defect": "Zn on Mg's site"}, "method": {"name": "HSE06 supercell at one k-point, with the atoms held where r²SCAN left them after a search in PBEsol, and corrected for its size", "program": "VASP 6.6.1, with our DFT code for the band gap and the permittivities, and pydefect 0.10.1 for the correction", "known_error": "This sort of defect wasn't checked systematically, but donors' levels deeper than 0.1 eV were 0.3 eV from measured ones on average, and anion vacancies' 0.5 eV."}, "notes": ["VASP then ran HSE06 on one of the defect's structures and on the perfect cell, with the atoms held. Those are the states that were stable in r²SCAN or might become so, and the hybrid hasn't tested any other charge. The valence-band top is the perfect cell's highest level, moved by r²SCAN's step from its k-point to the true top, and the gap of 2.7 eV is HSE06's by our DFT code.", "An electron that might trap itself beside it wasn't sought. Only the nearest neighbours are listed, so longer bonds may be left out.", "The remaining notes are on the crystal's structure and ground state.", "The gap in r²SCAN is typically 20 to 30% too narrow, by our tests."], "caution": "Some of these results are doubtful; see the notes after them.", "values": {"host_band_gap_eV": 2.68, "stable_charges": [0], "transition_levels": []}, "structure": {"cell": {"a": 5.739, "c": 11.464}, "sites": [["Mg", "2a", 0, 0, 0], ["Zn", "2b", 0, 0, 0.5], ["Zn", "4d", 0, 0.5, 0.25], ["Se", "8i", 0.2422, 0.2422, 0.3718]], "relaxed_in": "r²SCAN", "starting_structure": "a calculated one from the Alexandria database"}, "ground_state": {"method": "r²SCAN", "program": "our DFT code", "energy_above_hull_meV_per_atom": 11, "magnetic_order": "none"}, "notes_on_the_results": {"notes": ["Charges from +2 to −2 were calculated, in a supercell of 48 atoms whose images lie 10.7 Å apart. There, at one mean-value k-point, away from Γ, VASP relaxed 15 defect structures with PBEsol, and then, with r²SCAN, the best at each charge that the defect held. A relaxation stops, often at its first step in the second functional, once it is predicted to gain under 4 meV more in the first or 8 meV in the second, and that gain is counted. One that runs out of steps may have up to 50 meV left. The size correction (after Kumagai and Oba) uses a static permittivity of 8.7.", "The defect is neutral at every Fermi level, with no level found in the gap. No positive state was found to be stable in the gap. No negative state was found to be stable in the gap.", "Counting from the valence-band top, the study from r²SCAN's energies, in the same gap, has no level in the gap.", "At a charge of 0, it has 4 Se at 2.48 Å, where Mg had 4 Se at 2.56 Å.", "HSE06 often makes so wide a gap too narrow, by a few tenths of an eV or, in the widest, by over 2 eV, so levels may lie further from one edge or both than is given, and one just inside the true gap may be missed."]}, "run_times": {"this_property": ["Our DFT code, r²SCAN single point (8 atoms, 75 k-points): 8 s on 4 vCPUs (Intel Xeon 6975P-C).", "Our DFT code, HSE06 single point with band energies (8 atoms, 75 k-points, bands at 1 k-point): 45 s on 16 vCPUs (Intel Xeon).", "Our DFT code, r²SCAN single point with band energies (8 atoms, 5×5×5 k-mesh, bands at 4 k-points): 6 s on 4 vCPUs (Intel Xeon 6975P-C).", "Our DFT code, r²SCAN DFPT Γ-point phonons, permittivity and Born charges with their ground state (8 atoms, 75 k-points, further k-points of its own for the field's response): 2.3 min on 4 vCPUs (Intel Xeon Platinum 8488C).", "pydefect, finite-size charge corrections, 14 runs: 2 to 3 s each on 4 vCPUs, summing to 30 s.", "Its runs, timed or not, include those on the perfect crystal, and the semilocal search for the defect's structures."]}}